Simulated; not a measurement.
{"formula": "TaCl5", "space_group": "C2/m", "property": "relaxed structure and ground state", "method": {"name": "revPBE", "program": "dft", "in_general": "The crystal is relaxed with density functional theory in a plane-wave PAW code, using revPBE, a GGA functional, with spin. DFT starts from a learned potential's guess (PET-MAD or PET-OMat) where that lies near the starting structure, and from the starting structure too where the guess goes far. A few collinear magnetic orders are tried wherever a moment survives, and the relaxation keeps the starting symmetry unless such an order lowers it. All this is at 0 K, for perfectly ordered crystals, without zero-point energy, spin–orbit coupling, a Hubbard U or long-range dispersion forces."}, "caution": "Some of these results are doubtful; see the notes after them.", "values": {"volume_Å3_per_atom": 51.53, "density_g_per_cm3": 1.92, "formation_energy_eV_per_atom": -1.36, "band_gap_eV": 2.94, "least_direct_gap_eV": 2.94, "magnetic_order": "none"}, "structure": {"cell": {"a": 23.062, "b": 20.703, "c": 7.774, "beta": 91.66}, "sites": [["Ta", "4g", 0, 0.0979, 0], ["Ta", "8j", 0.166, 0.4021, 0.4276], ["Cl", "4i", 0.0455, 0, 0.1618], ["Cl", "4i", 0.2903, 0, 0.7309], ["Cl", "4i", 0.3777, 0, 0.414], ["Cl", "8j", 0.0502, 0.1671, 0.1786], ["Cl", "8j", 0.0873, 0.4116, 0.2344], ["Cl", "8j", 0.0766, 0.0885, 0.8127], ["Cl", "8j", 0.1178, 0.3328, 0.6024], ["Cl", "8j", 0.2143, 0.3329, 0.2526], ["Cl", "8j", 0.2553, 0.0885, 0.3792]], "relaxed_in": "revPBE", "starting_structure": "a measured one from the Crystallography Open Database", "before_relaxation": {"space_group": "C2/m", "cell": {"a": 18.278, "b": 17.766, "c": 5.85, "beta": 90.62}, "sites": [["Ta", "4g", 0, 0.1106, 0], ["Ta", "8j", 0.1667, 0.3893, 0.4772], ["Cl", "4i", 0.052, 0, 0.225], ["Cl", "4i", 0.2806, 0, 0.7446], ["Cl", "4i", 0.3858, 0, 0.3014], ["Cl", "8j", 0.056, 0.1915, 0.2408], ["Cl", "8j", 0.0651, 0.4019, 0.244], ["Cl", "8j", 0.1021, 0.0974, 0.7735], ["Cl", "8j", 0.1109, 0.3089, 0.7155], ["Cl", "8j", 0.2226, 0.3087, 0.2389], ["Cl", "8j", 0.2316, 0.0976, 0.2893]]}}, "measured": ["Measured at 193 K: a = 18.278 Å, b = 17.766 Å, c = 5.850 Å and β = 90.62° (Rabe and Müller, Zeitschrift für Kristallographie - New Crystal Structures 215, 1, 2000; COD 8101222). The relaxed volume is 95.3% larger. In the measured cell, the relaxed fractional coordinates put the farthest atom 0.80 Å from its measured place."], "notes_on_the_results": {"notes": ["Relaxed TaCl₅: space group C2/m, 36 atoms in the primitive cell, 51.53 Å³ per atom, 1.92 g/cm³", "Neighbours: Ta1 and Ta2 have 6 Cl at 2.29 to 2.59 Å [TaCl₆ octahedron, uneven bonds, angles 77 to 102°]. Cl1, Cl2 and Cl3 have 2 Ta at 2.59 Å (103° apart). Cl4, Cl5, Cl6, Cl7, Cl8 and Cl9 have 1 Ta at 2.29 to 2.33 Å.", "The strongest bonds, judged by their lengths, form separate Ta₂Cl₁₀ groups, and the shortest contact between those is Cl–Cl at 4.98 Å.", "DFT ends in this structure from a learned potential's guess, which lay near the starting structure.", "Formation energy: −1.360 eV per atom, from bcc Ta (space group Im-3m) and Cl₂ molecules.", "Magnetism: no moments survive from a start with parallel spins.", "Band gap (revPBE): 2.94 eV, direct, at Γ. The conduction bands are as low at the zone-boundary point k = (1, 0, 0), to within 0.01 eV. Here k is in the reciprocal axes of the conventional cell."], "on_the_method": {"caveats": ["Its layers, chains or molecules are all but unbound in this functional, so its volume probably depends on where the relaxation stopped."]}}, "run_times": {"this_calculation": ["The learned potential PET-MAD, first guess at the structure, which DFT may not use (36 atoms): 17 s on 4 vCPUs (AMD EPYC).", "revPBE single point (36 atoms, 12 k-points, spin-polarised): 9 s on 16 vCPUs (AMD EPYC).", "revPBE relaxation, 3 runs (36 atoms): from 6 s (9 k-points, 2 steps) to 51 s (12 k-points, 15 steps) on 16 vCPUs (AMD EPYC), summing to 81 s.", "revPBE single point with band energies, 2 runs (36 atoms, 9 k-points): 15 s (bands at 21 k-points) and 22 s (bands at 37 k-points) on 16 vCPUs (AMD EPYC).", "Together these used 35 vCPU-minutes."]}}